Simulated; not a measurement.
{"formula": "Ag8Ga2Al", "space_group": "C2/m", "property": "relaxed structure and formation energy", "method": {"name": "r²SCAN", "program": "dft", "known_error": "On alloys and other crystals with few anions or none in our tests, it missed measured formation enthalpies by 0.05 eV per atom and volumes by 1.5% on average. Its competing phases and elements may have used any of our builds. Put on one zero, their energies agreed within 0.13 meV per atom in nine of ten, but about one magnetic run in fifty ended in another state."}, "notes": ["A learned potential took the relaxation's first steps, and DFT finished it. No distortion of lower symmetry was looked for, except any that an order of spins or orbitals brings, so the crystal may be unstable against one.", "The hull is built from a list of measured and predicted phases of these elements, in the same method. Most of those were relaxed by a learned potential and then loosely by DFT, which in a few left the potential's cell as it was.", "In our tests the cohesive energies of 22 transition metals missed by 0.4 eV per atom on average, and a compound carries its elements' errors in proportion.", "The states at the Fermi level are averaged over about 0.1 eV.", "A label such as Ag1 counts that element's sites, in the structure's order.", "The formation energy is relative to fcc Ag, α-Ga and fcc Al.", "Our list of phases has no other structure of this formula, so none was compared."], "structure": {"cell": {"a": 14.653, "b": 4.117, "c": 6.343, "beta": 105}, "sites": [["Ag", "4i", 0.0918, 0, 0.4514], ["Ag", "4i", 0.1799, 0, 0.9188], ["Ag", "4i", 0.3603, 0, 0.8045], ["Ag", "4i", 0.454, 0, 0.2635], ["Ga", "4i", 0.2771, 0, 0.3576], ["Al", "2a", 0, 0, 0]], "relaxed_in": "r²SCAN", "before_relaxation": {"source": "a calculated one from the Alexandria database", "space_group": "C2/m", "cell": {"a": 14.742, "b": 4.134, "c": 6.485, "beta": 105.01}, "sites": [["Ag", "4i", 0.0928, 0, 0.4497], ["Ag", "4i", 0.1795, 0, 0.9157], ["Ag", "4i", 0.361, 0, 0.8088], ["Ag", "4i", 0.4543, 0, 0.266], ["Ga", "4i", 0.2768, 0, 0.3576], ["Al", "2a", 0, 0, 0]]}}, "values": {"formation_energy_eV_per_atom": -0.001, "energy_above_hull_meV_per_atom": 34, "cohesive_energy_eV_per_atom": 2.93, "band_gap_eV": 0.0, "states_at_fermi_level_per_eV_per_atom": 0.27, "unenhanced_sommerfeld_coefficient_mJ_per_K2_per_mol_of_atoms": 0.64, "density_g_per_cm3": 9.25, "volume_Å3_per_atom": 16.8, "magnetic_order": "none", "dimensions_of_bonding": 3, "is_polar": false, "nearest_neighbours_Å": {"Ag–Ga": 2.78, "Ag–Al": 2.81, "Ag–Ag": 2.82}, "neighbours": {"Ag1": "8 Ag (2 at 2.82, 4 at 2.91 and 2 at 2.93 Å), 1 Al at 2.83 Å and 3 Ga (2 at 2.86 and 1 at 2.93 Å) [cuboctahedron]", "Ag2": "3 Ga (1 at 2.78 and 2 at 2.88 Å), 1 Al at 2.81 Å and 8 Ag at 2.86 to 2.92 Å [cuboctahedron]", "Ag3": "3 Ga (1 at 2.78 and 2 at 2.88 Å), 7 Ag at 2.82 to 2.92 Å and 2 Al at 2.94 Å [cuboctahedron]", "Ag4": "1 Ga at 2.81 Å, 2 Al at 2.84 Å and 9 Ag at 2.86 to 2.95 Å [cuboctahedron]", "Ga": "10 Ag at 2.78 to 2.93 Å and 2 Ga at 2.98 Å [cuboctahedron]", "Al": "12 Ag at 2.81 to 2.94 Å [cuboctahedron]"}, "lowest_mixture_of_other_formulas": [{"formula": "Ag3Ga", "space_group": "R3", "share_of_atoms": 0.485, "formation_energy_eV_per_atom": -0.014, "structure_is_by_analogy": true}, {"formula": "Ag4Al", "space_group": "P2_13", "share_of_atoms": 0.455, "formation_energy_eV_per_atom": -0.062, "structure_is_by_analogy": true}, {"formula": "Ga", "share_of_atoms": 0.061}], "energy_above_that_mixture_meV_per_atom": 34}, "notes_on_the_results": {"notes": ["No lower state came from starting with parallel spins."]}, "run_times": {"relaxation_and_ground_state": ["The learned potential PET-MAD, first guess at the structure, which DFT may not use (11 atoms): 13 s on 4 vCPUs (AMD EPYC).", "r²SCAN single point, 2 runs (11 atoms): 12 s (200 k-points, light settings) and 18 s (72 k-points, spin-polarised) on 4 vCPUs (AMD EPYC).", "r²SCAN single point, 3 runs (11 atoms): from 9 s (200 k-points, spin-polarised, light settings) to 17 s (540 k-points) on 16 vCPUs (AMD EPYC), summing to 35 s.", "r²SCAN relaxation, 2 runs (11 atoms): 22 s (225 k-points, 9 steps) and 32 s (540 k-points, 6 steps) on 16 vCPUs (AMD EPYC).", "r²SCAN single point with band energies (11 atoms, 240 k-points, bands at 348 k-points): 21 s on 16 vCPUs (AMD EPYC).", "Together these used 32 vCPU-minutes."]}}